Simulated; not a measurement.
{"formula": "ScZrAgIn", "space_group": "F-43m", "property": "orbital make-up of the electronic states", "method": {"name": "r²SCAN, with Löwdin's projections of the states", "program": "our DFT code", "known_error": "In our tests on 61 crystals, our DFT code and VASP agreed within 0.05 eV on a centre and 1 point on a share nine times in ten, but another choice of orbitals often changes a share by 10 to 60% of itself, and typically moves a centre by 0.1 eV, or by 0.3 for an early metal's d and 0.7 for a metal's p."}, "notes": ["Our DFT code projects the states on free atoms' orbitals, made orthogonal by Löwdin's method, and our own script averages over energy, so counts and shares are approximate.", "A shell's centre is the mean energy of the middle 80% of its filled states, over all its element's atoms, and its marks are the means around their 10% and 90% points. Its count includes its share of the bonds, so a formally empty shell has one too.", "Energies are from the Fermi level, and states are counted down to −12 eV, or −17 for Sc 3d, Zr 4d, In 5s and In 5p. A shell may have gaps between its marks, so its centre is a mean and needn't be a level. Weight in a distant band can pull a mark far out, and the centre too.", "Densities of states are of both spins, and are converged to about 5%, except beside narrow peaks and in dips. Those at the Fermi level are averaged over about 0.1 eV, so beside a steep edge they take in its tail.", "The rest of the states lies in shells that aren't named, such as most elements' outer s, or in no orbital, as between the atoms. Most metals' empty p shells aren't projected on, so their neighbours' counts and shares take in part of that weight.", "The d shell of Sc is wide enough to take in part of the neighbours' states, so its weight in the filled states and at the Fermi level can be too high.", "These states are calculated without spin–orbit coupling, which would split In 5p.", "The remaining notes are on the crystal's structure and ground state.", "r²SCAN can give a metal moments that are too large, or that the real one lacks, and can choose the wrong order."], "structure": {"cell": {"a": 6.984}, "sites": [["Sc", "4a", 0, 0, 0], ["Zr", "4b", 0.5, 0.5, 0.5], ["Ag", "4c", 0.25, 0.25, 0.25], ["In", "4d", 0.75, 0.75, 0.75]], "relaxed_in": "r²SCAN", "starting_structure": "a calculated one from the Alexandria database"}, "values": {"filled_shells": {"Sc 3d": {"electrons_per_atom": 1.8, "centre_eV": -1.64, "lower_mark_eV": -5.0, "upper_mark_eV": -0.3}, "Zr 4d": {"electrons_per_atom": 3.1, "centre_eV": -1.81, "lower_mark_eV": -5.1, "upper_mark_eV": -0.5}, "Ag 4d": {"electrons_per_atom": 9.7, "centre_eV": -5.26, "lower_mark_eV": -5.5, "upper_mark_eV": -4.5}, "In 5s": {"electrons_per_atom": 1.2, "centre_eV": -6.14, "lower_mark_eV": -7.4, "upper_mark_eV": -3.4}, "In 5p": {"electrons_per_atom": 2.8, "centre_eV": -2.28, "lower_mark_eV": -4.9, "upper_mark_eV": -0.7}}, "states_at_the_fermi_level_per_eV_per_atom": 0.44, "mean_states_per_eV_per_atom_in_ranges_from_the_fermi_level": {"−1.5 to 0 eV": 0.68, "−0.3 to 0 eV": 0.32, "0 to 0.3 eV": 0.7, "0 to 1.5 eV": 0.93}, "shares_at_the_fermi_level_percent": {"Zr 4d": 42, "Sc 3d": 37, "In 5p": 9, "Ag 4d": 3, "the rest": 8}, "states_at_the_fermi_level_per_eV_per_atom_of_its_element": {"Sc 3d": 0.66, "Zr 4d": 0.75, "Ag 4d": 0.047, "In 5s": 0.004, "In 5p": 0.16}}, "ground_state": {"method": "r²SCAN", "program": "our DFT code", "energy_above_hull_meV_per_atom": 85, "magnetic_order": "ferromagnetic"}, "notes_on_the_results": {"notes": ["Within 1.5 eV of the Fermi level the density of states, per eV and atom and averaged over about 0.1 eV, is highest (1.22) at +0.40 eV. It stays above half of that from +0.08 to +0.58 eV. Within 1.5 eV of the Fermi level it is lowest (0.26) at −0.15 eV."]}, "run_times": {"this_property": ["Our DFT code, r²SCAN single point with density of states (4 atoms, 9×9×9 k-mesh, 16×16×16 k-mesh for the density of states, spin-polarised): 73 s on 4 vCPUs (Intel Xeon)."]}}